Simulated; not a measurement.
{"film": "amorphous Ga–Zn oxide (Ga:Zn = 1:2)", "defect": "an added water molecule", "series": "Water molecules in amorphous Ga–Zn oxide (Ga:Zn = 1:2), from site to site", "method": "Plane-wave PAW DFT in our DFT code, at the one k-point (¼, ¼, ¼) and at the film's own fixed lattice. r²SCAN found the structures, with the middle of a smooth cutoff at 330 eV in the searches and then at 540 eV. HSE06, DD-PBE0 and HISS are single points at those structures, at 510 eV. DD-PBE0 has 1/ε∞ = 0.302 of exact exchange, by the film's calculated ε∞, and HISS is a double range-separated hybrid. An even number of electrons was relaxed without spin, and then tested for a lower magnetic state in r²SCAN, but not in the hybrids. \"HSE06, relaxed\" is no single point, but has each structure converged again in HSE06. At each charge DFT relaxed starting structures about the site. Where a first round of those gave a form of the wanted sort, with an even number of electrons, a learned potential proposed more. The lowest form of that sort was taken, which needn't be the lowest in the cell. Where hops were searched, it then settled, step by step, into any lower minimum that it reaches with its charge kept, either over less than 0.2 eV or, if that minimum is no hop away, by a way no higher than its lowest hop. The film wasn't annealed about it. Only the neutral molecule was searched, whole or split into two hydroxyls. For those, each H in turn was also tried on every O within 6 Å of the chosen one, so they needn't be neighbours. The first starts lay within about 3.5 Å of the chosen O, and were followed wherever they relaxed to. No dispersion correction was added, which would lower a molecule's energy in the film. Its turning and rattling are treated as harmonic vibrations, which is crude in a wide void. A formation energy counts from the free molecule at rest. The edges are from a 2×2×2 mesh through Γ. Electrons that spread over more than a quarter of the atoms are the band's, and give no value. Atoms' charges and spins, lengths and harmonic wavenumbers are r²SCAN's, the last with all but the defect's own atoms held. A free energy adds the ideal gases, those atoms' modes and an O₂'s spin states, less the chosen O's three modes for each O of the film that those atoms include or replace, and no other change in the film's vibrations or edges. To see whether the glass itself had relaxed, each of r²SCAN's forms was undone and relaxed, which can miss a gain. A form one hop away wasn't, and may include one. It's the end of a hop that was recorded, and others may end lower. In, Ga and Zn count as bonded to O, F or N within 2.65, 2.35 and 2.5 Å, and to Cl within 0.35 more. Two anions are bonded within 2.1 Å, or 2.3 with Cl. A metal's count of O leaves out an added O₂. Its bond to O is broken or made if it passes that length by 0.15 Å on both sides. Coordinates are in Å from the middle of the defect's anions, or from the O that has most of a lone hole, as are a form's distances to the chosen site and to other forms. The film's change leaves out any atom that is added or taken out, with its bonds.", "film's_making": "The film is modelled by 7 cubic, periodic and stoichiometric cells of 156 atoms, with no surface and no hydrogen of their own. A learned potential cooled each from a melt, at 30 K/ps from 1,900 to 700 K, at no pressure. Most compositions were cooled more slowly, but those like this one then tend to crystallise. 1 more of this film's cells was dropped for beginning to crystallise. r²SCAN relaxed the cells to zero pressure, though a cube keeps a shear stress of about 1 GPa, and aged them: it put a vacancy (neutral, and +2) or a proton at each O, or a hydride beside each metal atom, relaxed, undid that and relaxed again, and kept any form that was over 0.04 eV lower with no O–O or metal–metal bond. A wider search can still find lower ones. A sputtered or ALD film isn't made so, and its structure may differ.", "known_errors": "At 30 sites of ten such defects in three compositions, r²SCAN's search was repeated with up to twice the starts and other random shakes. Of their 55 forms, 51 kept their energy within 0.05 eV. The other four differed by 0.3 to 0.5 eV (20 to 35% of r²SCAN's mean gap), two each way, so a search can miss a lower form. In cells four times as large, relaxed again in r²SCAN at the lower cutoff and with no new search, 55 formation energies moved by 0.13 eV, and 39 levels by 0.12 (root mean squares; both about 9% of that gap). Those of charged added O, of two holes and of two trapped electrons moved by up to 0.5. At the same structures, 16 r²SCAN levels differed in VASP by 0.04 eV, and 47 formation energies by 0.08 (root mean squares; 3 and 6% of that gap).", "lab_check": "No energy or level of this defect in an amorphous film was compared with a measurement, so those and their trends with composition are unchecked. In crystals, the enthalpies of making Zn(OH)₂, GaOOH and In(OH)₃ from their metals' oxides and water vapour were compared with measured ones, at 298 K and with r²SCAN's harmonic modes. HSE06's were 20% off (0.14 eV for each H₂O; a root mean square), within our bar of 0.2 eV, DD-PBE0's 19%, HISS's 18% and r²SCAN's 6%. HSE06's changes between metals were off by 97% of the measured changes (0.2 eV), which misses our bar of 50%, mostly as it binds GaOOH's water too weakly. The other hybrids' were about as far off, and r²SCAN's by 25%.", "cell": {"atoms": "Ga24 Zn48 O84", "side_Å": 12.56, "film's_density_g/cm³": 5.14}, "site": "cell 1, site 110, an O that was chosen beside its cell's widest void", "cell's_gap_eV": {"r²SCAN": 1.54, "HSE06": 2.8, "DD-PBE0": 4.03, "HISS": 3.71, "HSE06, relaxed": 2.83}, "charges": [{"charge": "0", "starting_structures": "179", "it_is": "two hydroxyls", "its_anions": [{"atom": "O", "its_metals_(and_how_many_O_each_has)": "Ga at 1.87 Å (4 O), Zn at 1.98 Å (4 O)", "Bader_charge_e": -1.32}, {"atom": "O", "its_metals_(and_how_many_O_each_has)": "Zn at 1.95 Å (4 O), Zn at 2.03 Å (5 O), Zn at 2.05 Å (5 O)", "Bader_charge_e": -1.31}], "hydrogen": [{"nearest_O_Å": 1.008, "next_O_Å": 1.53, "between_those_O_Å": 2.53, "nearest_O's_metals": "Zn at 1.95 Å (4 O), Zn at 2.03 Å (5 O), Zn at 2.05 Å (5 O)", "other_H_Å": 4.827, "Bader_charge_e": 0.64}, {"nearest_O_Å": 1.004, "next_O_Å": 1.59, "between_those_O_Å": 2.58, "nearest_O's_metals": "Ga at 1.87 Å (4 O), Zn at 1.98 Å (4 O)", "other_H_Å": 4.827, "Bader_charge_e": 0.63}], "from_the_chosen_site_Å": 6.46, "film's_change": {"furthest_move": "O by 1.08 Å", "move_over_0.5_Å": "1 O and 1 Zn", "bonds_broken": "2 Zn–O", "bonds_made": "1 Zn–O"}, "atoms_within_3.5_Å_xyz": "Zn 0.12 0.31 -0.69; O 0.91 0.44 1.14; H 0.71 -1.13 1.32; O 1.44 -1.04 -1.20; O -1.56 -0.35 -1.56; O 0.42 -2.09 1.27; O -0.42 2.09 -1.27; Ga 0.88 -2.63 -0.45; Zn 0.06 1.37 2.57; Ga 2.45 1.40 0.91; H 0.32 2.72 -1.56; O 2.80 1.34 -0.94; O -1.66 2.17 1.86; Ga -3.22 0.03 -0.83; O -1.22 -0.34 3.14; Zn -1.87 2.85 -0.06; Ga -2.55 0.62 2.29", "its_own_atoms'_wavenumbers_cm⁻¹": [2928, 2827, 1282, 1136, 1111, 955, 607, 471, 423, 360, 343, 200], "formation_energy_eV": {"r²SCAN": -2.0, "HSE06": -1.73, "DD-PBE0": -1.81, "HISS": -1.91, "HSE06, relaxed": -1.73}, "to_add_for_a_free_energy_eV": {"against": "0.01 bar of H₂O", "100 °C": 0.85}, "lowest_form_of_the_other_sort": {"it_is": "a whole molecule", "its_anions": [{"atom": "O", "its_metals_(and_how_many_O_each_has)": "Zn at 2.05 Å (4 O)", "Bader_charge_e": -1.26}], "hydrogen": [{"nearest_O_Å": 1.035, "next_O_Å": 1.5, "between_those_O_Å": 2.54, "nearest_O's_metals": "Zn at 2.05 Å (4 O)", "other_H_Å": 1.61, "Bader_charge_e": 0.65}, {"nearest_O_Å": 0.973, "next_O_Å": 2.1, "between_those_O_Å": 3.02, "nearest_O's_metals": "Zn at 2.05 Å (4 O)", "other_H_Å": 1.61, "Bader_charge_e": 0.61}], "from_the_chosen_site_Å": 2.57, "film's_change": {"furthest_move": "Zn by 0.71 Å", "move_over_0.5_Å": "1 Zn", "bonds_broken": "1 Zn–O"}, "atoms_within_3.5_Å_xyz": "O 0.00 0.00 0.00; H 0.29 0.08 -0.92; H 0.46 0.77 0.52; Zn -0.15 -1.99 0.46; O 1.19 1.85 1.27; O -1.47 -2.39 -0.97; O 1.32 -2.61 -0.69; O 0.46 -0.52 -2.94; O -1.14 -2.17 2.16; Zn 0.20 -2.36 -2.37; Zn -3.03 -1.31 -0.73; Zn 2.84 1.10 1.56; O 3.02 -0.82 1.43; Zn -1.30 0.25 -3.19", "its_own_atoms'_wavenumbers_cm⁻¹": [3597, 2419, 1669, 1042, 822, 614, 382, 192, 139], "formation_energy_eV": {"r²SCAN": -1.26, "HSE06": -1.01, "DD-PBE0": -1.03, "HISS": -1.11, "HSE06, relaxed": -1.01}, "to_add_for_a_free_energy_eV": {"against": "0.01 bar of H₂O", "100 °C": 0.81}}}], "two_hydroxyls_over_the_whole_molecule_eV": {"r²SCAN": -0.74, "HSE06": -0.71, "DD-PBE0": -0.78, "HISS": -0.8, "HSE06, relaxed": -0.72}, "notes": ["At charge 0, the film doesn't go back once the defect is undone, but in r²SCAN stays 0.15 eV over where it began."], "note_on_the_runs": "A run of rough relaxations has up to four, with the time of all and the steps of the longest.", "run_times": ["rough r²SCAN relaxations of a search, in our DFT code, 48 runs (156 to 159 atoms): 68 to 2,903 s each on 4 vCPUs (AMD EPYC, Intel Xeon).", "relaxations with a learned potential, and not DFT (159 atoms): 6 s on one shared H100.", "r²SCAN relaxation and single point, in our DFT code, 3 runs (156 to 159 atoms): 157 to 499 s each on 8 vCPUs (AMD EPYC, Intel Xeon).", "single points in HSE06, DD-PBE0, HISS, with the search for lower states, in our DFT code, 2 runs (159 atoms): 38 to 41 s each on one H100.", "HSE06 relaxation and single point, in our DFT code, 2 runs (159 atoms): 21 to 24 s each on one H100.", "r²SCAN force constants by finite differences, in our DFT code, 3 runs (156 to 159 atoms): 201 to 1,685 s each on 8 vCPUs (AMD EPYC, Intel Xeon).", "the molecule H₂O in each method, with its modes, in our DFT code (3 atoms): 394 s on 8 vCPUs (Intel Xeon).", "rough r²SCAN relaxations of a search, in our DFT code (156 atoms): 7 s on one H200.", "r²SCAN relaxation and single point, in our DFT code (156 atoms): 11 s on one H200.", "single points in HSE06, DD-PBE0, HISS, with the search for lower states, in our DFT code (156 atoms): 33 s on one H200.", "HSE06 relaxation and single point, in our DFT code (156 atoms): 18 s on one H200.", "single points in r²SCAN, HSE06, DD-PBE0, HISS, with the search for lower states, in our DFT code (156 atoms): 92 s on one H200.", "single points in HSE06, with the search for lower states, in our DFT code (156 atoms): 30 s on one H200."]}